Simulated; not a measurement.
{"material": "amorphous SiO₂/largely crystalline HfO₂ with an oxide layer of 75% Ti and 25% Dy", "family": "dipole layers between amorphous silica and largely crystalline hafnia", "design": {"dopant": "Dy", "codopant": "Ti", "share": 75}, "added_cations_1e14_per_cm2": {"Dy": 1.81, "Ti": 5.44}, "method": "Learned potentials made this structure. NEP89 quenched the two films, and PET-MAD relaxed them, and then, with every mass set to 25 u, melted the middle of the stack at 5000 K, held it at 3200 K for 4.5 ps, cooled it to 1400 K in 9 ps and then to 100 K, and relaxed it. r²SCAN in our DFT code at 500 eV (PAW, Γ point, dipole correction) then relaxed it for up to 12 steps, towards 0.12 eV/Å. Atoms tagged 0 stayed where the potentials put them, and those tagged 2 moved as one body. The undoped stacks' and crystalline oxides' values were calculated beforehand in our DFT code, with the same PAW files. A threshold shift is the vacuum step of a blank, which is the same stack with a layer of HfO₂, less this stack's. The learned potential is poor for open 4f shells, so it melted Y in place of Dy, and only the DFT relaxation tells the two apart. There Dy is trivalent, with its 4f electrons held in the core, so their levels are left out of the gap.", "check_against_measurements": "This method missed its check: for six elements, differences between mean shifts were 0.32 V off, where 0.25 was allowed and predicting no change gives 0.44. That supports a large change's direction, and not its size. The other quantities are unchecked. Measured with Dy alone, in other stacks: about −0.25 V from a 1 nm cap, of which an unknown share reached the interface (Van Elshocht et al., Journal of Vacuum Science and Technology B 27, 209, 2009). Measured with Ti alone, in other stacks: about +0.25 V for 1 nm of its oxide (Maeng et al., Applied Physics Letters 96, 082905, 2010).", "limits": "There is no silicon channel, gate metal or fixed charge, and the layer was put at the interface by hand. The potentials have no explicit long-range electrostatics. PET-MAD's energies favour large dipoles more than r²SCAN's do, so it probably exaggerates differences between layers. The slab's free faces can set its gap. The melt's height is fixed by an assumed volume for each oxide, which the added thickness mostly repeats.", "note": "This is one small glass. Its step scatters from glass to glass by 0.6 to 1.2 V, depending on the layer, so only the mean of many is a prediction. A state's shares are as our DFT code divides it among the atoms, and another division would give other shares.", "caution": "Some of these results are doubtful; see the notes after them.", "zero_of_the_shifts": "The blank only adds HfO₂ to HfO₂, which should shift nothing, yet its vacuum step lies 0.26 ± 0.05 V from that of the stack with no layer, for an unknown cause. So the zero of these shifts is unsure by about that much, and those from the blank were mostly more negative than the measured ones. This layer's mean shift is negative from the blank and positive from the stack with no layer, so the calculation doesn't show which way it moves a threshold.", "threshold_shift_of_all_cells_V": {"mean": -0.011, "standard_error": 0.064, "cells": 127, "mean_from_the_stack_with_no_layer": 0.257}, "r2SCAN": {"vacuum_step_hafnia_less_silica_eV": -1.703, "slab_gap_eV": 3.219, "highest_filled_state_shares": {"O": 0.95, "Si": 0.0, "Hf": 0.05, "Ti": 0.01, "Dy": 0.0}, "lowest_empty_state_shares": {"O": 0.22, "Si": 0.01, "Hf": 0.02, "Ti": 0.75, "Dy": 0.01}, "threshold_shift_V": -0.3, "largest_force_left_eV_per_angstrom": 0.113, "dopants": {"Dy": {"effective_coordination_number": 4.94, "oxygen_bond_angstrom": 2.251, "share_of_its_oxygens_on_Si": 0.2, "share_of_its_oxygens_on_Hf": 0.6}, "Ti": {"effective_coordination_number": 4.7, "oxygen_bond_angstrom": 1.885, "share_of_its_oxygens_on_Si": 0.21, "share_of_its_oxygens_on_Hf": 0.71}}, "Si_O_Si_bridges": 43, "oxygens_on_one_Si": 10, "O_O_bonds": 0}, "structure_from_the_learned_potentials": {"cell_angstrom": [10.5, 10.5, 30.0], "elements": "O O Si O Si Si Si O O O O Si O O O O O O O Si O Si O Si O Si Si O O Si O Si O O O O O Si O O Si O Si Si O O Si O O O O Si Si O O O Si O Si O O O O O O O O Si O Si Si O Hf O O Hf O Hf O O Hf O Hf O O O O O Hf Hf O O Hf O O O O Hf O O Hf O O O O O O O Hf Hf O O O O Hf O Hf O Hf Hf O O Hf Hf Hf O O Hf O O Hf O Hf O O O O Hf O Hf O O O O O Ti O O O O O O O O Ti O Dy O Ti Ti Ti O O O Dy O Ti", "tags": "01110001101101101001010101101101101111000100010111111011000110001001110122111111122221211221121121211211112212212122222112221121222221112211212111111111111111111111111", "positions_angstrom": [[1.367, 3.552, 9.351], [0.348, 5.146, 11.254], [6.952, 4.743, 9.876], [4.217, 4.299, 12.829], [2.68, 0.043, 7.556], [1.785, 3.06, 7.855], [7.221, 2.867, 6.24], [3.04, 8.285, 13.597], [6.77, 8.268, 11.306], [1.906, 1.447, 7.788], [6.366, 0.318, 11.597], [3.606, 7.481, 12.321], [5.672, 4.278, 8.943], [4.063, 9.115, 15.808], [5.053, 6.93, 12.831], [3.459, 10.0, 8.902], [0.714, 3.991, 14.339], [0.466, 3.497, 6.93], [2.461, 7.602, 8.882], [1.304, 2.501, 14.684], [6.526, 1.433, 5.839], [3.503, 9.63, 14.372], [8.234, 2.994, 7.592], [7.333, 9.717, 10.907], [9.153, 5.465, 6.862], [6.532, 6.9, 12.11], [7.592, 1.677, 14.232], [6.089, 9.77, 7.073], [8.896, 9.831, 11.318], [5.345, 0.988, 12.658], [8.081, 5.749, 9.181], [10.389, 9.239, 11.121], [9.992, 2.745, 11.058], [5.876, 3.805, 6.453], [2.097, 10.395, 14.502], [10.346, 7.648, 11.413], [6.428, 5.664, 11.101], [0.806, 3.647, 10.847], [10.291, 7.312, 8.175], [7.688, 7.738, 7.65], [4.943, 3.433, 7.764], [0.342, 1.492, 13.848], [8.811, 6.591, 7.983], [9.366, 3.856, 6.71], [3.839, 0.305, 6.408], [3.844, 8.439, 11.039], [5.399, 0.698, 6.805], [1.98, 3.132, 11.788], [8.496, 4.304, 12.799], [0.907, 5.008, 16.827], [2.388, 6.506, 11.904], [0.767, 6.479, 12.04], [8.574, 3.02, 11.787], [5.242, 8.067, 8.863], [7.547, 3.388, 10.572], [1.242, 2.148, 16.235], [3.756, 8.474, 9.434], [8.5, 3.417, 5.32], [6.584, 8.789, 8.24], [4.166, 1.783, 11.915], [5.334, 0.37, 18.393], [1.533, 9.385, 7.26], [3.312, 3.668, 7.553], [7.314, 9.8, 9.289], [6.037, 2.023, 13.728], [0.505, 9.265, 9.652], [5.182, 1.82, 7.995], [0.666, 10.412, 13.702], [8.321, 1.731, 12.752], [3.343, 3.01, 12.605], [1.046, 8.33, 8.438], [0.878, 10.026, 12.133], [8.41, 9.543, 23.145], [4.912, 0.478, 24.672], [2.872, 2.588, 14.162], [1.045, 1.362, 18.013], [6.592, 8.089, 18.338], [6.673, 4.889, 20.292], [7.938, 6.616, 20.484], [5.112, 9.56, 20.873], [9.974, 2.784, 20.615], [10.157, 5.411, 22.864], [1.405, 4.292, 23.149], [3.16, 0.155, 22.861], [3.158, 5.402, 22.854], [2.39, 10.266, 17.908], [10.16, 0.16, 22.853], [8.191, 2.92, 15.118], [3.131, 7.031, 20.644], [6.66, 6.878, 24.246], [1.408, 0.477, 24.674], [2.725, 6.014, 15.037], [9.04, 7.725, 14.45], [1.405, 2.919, 24.623], [10.303, 3.196, 18.63], [0.312, 0.995, 20.015], [4.905, 2.92, 24.627], [6.843, 6.484, 17.029], [3.157, 2.876, 22.667], [2.652, 1.924, 19.149], [6.567, 1.363, 19.957], [8.407, 5.731, 24.68], [7.849, 0.218, 18.642], [1.347, 6.564, 21.272], [2.996, 7.182, 18.064], [4.614, 1.608, 20.637], [10.158, 8.134, 22.666], [6.659, 8.132, 22.663], [6.557, 8.178, 20.39], [10.159, 6.881, 24.252], [4.909, 5.729, 24.668], [5.17, 6.764, 20.708], [10.16, 2.884, 22.666], [5.808, 5.418, 18.511], [3.16, 6.876, 24.242], [3.159, 8.128, 22.658], [10.16, 1.627, 24.247], [6.661, 0.159, 22.855], [6.66, 1.625, 24.251], [3.242, 3.245, 20.545], [8.477, 1.368, 20.773], [8.41, 0.477, 24.673], [1.409, 9.542, 23.145], [3.159, 1.625, 24.251], [9.97, 7.024, 20.788], [4.98, 4.185, 21.122], [8.408, 8.172, 24.619], [3.76, 0.105, 19.513], [4.908, 8.17, 24.616], [8.411, 2.919, 24.621], [4.908, 4.288, 23.148], [6.66, 5.407, 22.857], [8.409, 4.294, 23.151], [4.69, 10.321, 13.568], [2.597, 8.855, 19.982], [1.324, 3.69, 21.073], [1.411, 8.171, 24.618], [4.91, 9.542, 23.145], [6.779, 3.116, 19.339], [1.228, 8.662, 18.276], [1.411, 5.73, 24.675], [10.344, 10.193, 17.89], [6.654, 2.88, 22.67], [8.303, 5.304, 17.707], [3.864, 4.029, 16.939], [8.244, 4.632, 14.554], [8.25, 9.293, 20.986], [10.406, 8.727, 19.882], [0.35, 6.689, 13.602], [0.044, 6.361, 18.967], [8.56, 4.222, 21.023], [1.306, 7.893, 16.332], [7.73, 8.024, 15.927], [7.515, 0.361, 15.118], [10.046, 4.941, 17.99], [3.157, 5.104, 19.603], [4.521, 4.653, 14.911], [9.39, 5.894, 15.349], [9.302, 10.361, 19.729], [3.112, 7.511, 16.195], [0.925, 5.587, 15.133], [6.673, 5.21, 15.235], [10.039, 9.417, 14.269], [4.8, 6.49, 16.424], [6.749, 9.9, 16.919], [7.724, 6.898, 13.224], [4.031, 5.397, 17.969]]}, "structure_after_r2SCAN": {"cell_angstrom": [10.5, 10.5, 30.0], "elements": "O O Si O Si Si Si O O O O Si O O O O O O O Si O Si O Si O Si Si O O Si O Si O O O O O Si O O Si O Si Si O O Si O O O O Si Si O O O Si O Si O O O O O O O O Si O Si Si O Hf O O Hf O Hf O O Hf O Hf O O O O O Hf Hf O O Hf O O O O Hf O O Hf O O O O O O O Hf Hf O O O O Hf O Hf O Hf Hf O O Hf Hf Hf O O Hf O O Hf O Hf O O O O Hf O Hf O O O O O Ti O O O O O O O O Ti O Dy O Ti Ti Ti O O O Dy O Ti", "tags": "01110001101101101001010101101101101111000100010111111011000110001001110122111111122221211221121121211211112212212122222112221121222221112211212111111111111111111111111", "positions_angstrom": [[1.367, 3.552, 9.351], [0.346, 5.049, 11.256], [6.982, 4.702, 9.874], [4.323, 4.037, 12.847], [2.68, 0.043, 7.556], [1.785, 3.06, 7.855], [7.221, 2.867, 6.24], [3.023, 8.083, 13.574], [6.771, 8.176, 11.199], [1.906, 1.447, 7.788], [6.353, 0.186, 11.657], [3.641, 7.359, 12.275], [5.672, 4.278, 8.943], [4.143, 8.72, 15.82], [5.096, 6.855, 12.791], [3.459, 10.0, 8.902], [0.435, 3.803, 14.593], [0.466, 3.497, 6.93], [2.461, 7.602, 8.882], [1.209, 2.369, 14.819], [6.526, 1.433, 5.839], [3.557, 9.346, 14.431], [8.234, 2.994, 7.592], [7.352, 9.642, 10.907], [9.153, 5.465, 6.862], [6.577, 6.852, 12.082], [7.659, 1.395, 14.229], [6.089, 9.77, 7.073], [8.917, 9.704, 11.337], [5.334, 0.766, 12.778], [8.081, 5.749, 9.181], [10.44, 9.171, 11.146], [10.026, 2.628, 11.073], [5.876, 3.805, 6.453], [2.206, 10.207, 14.567], [10.482, 7.58, 11.45], [6.47, 5.578, 11.125], [0.823, 3.557, 10.855], [10.291, 7.312, 8.175], [7.688, 7.738, 7.65], [4.943, 3.433, 7.764], [0.366, 1.298, 13.935], [8.811, 6.591, 7.983], [9.366, 3.856, 6.71], [3.839, 0.305, 6.408], [3.827, 8.394, 11.04], [5.399, 0.698, 6.805], [2.005, 3.044, 11.789], [8.627, 4.132, 12.905], [1.092, 4.674, 16.889], [2.47, 6.336, 11.836], [0.853, 6.353, 12.037], [8.607, 2.912, 11.804], [5.242, 8.067, 8.863], [7.606, 3.361, 10.587], [1.238, 1.838, 16.333], [3.756, 8.474, 9.434], [8.5, 3.417, 5.32], [6.584, 8.789, 8.24], [4.062, 1.504, 12.135], [5.477, -0.15, 18.429], [1.533, 9.385, 7.26], [3.312, 3.668, 7.553], [7.314, 9.8, 9.289], [6.07, 1.801, 13.84], [0.505, 9.265, 9.652], [5.182, 1.82, 7.995], [0.768, 10.24, 13.763], [8.303, 1.594, 12.714], [3.302, 2.842, 12.689], [1.046, 8.33, 8.438], [0.926, 9.95, 12.166], [8.552, 8.902, 23.18], [5.054, -0.162, 24.707], [2.744, 2.575, 14.244], [1.216, 0.816, 18.007], [6.752, 7.615, 18.345], [6.805, 4.33, 20.319], [8.102, 6.032, 20.44], [5.316, 9.011, 20.891], [10.126, 2.282, 20.641], [10.299, 4.77, 22.899], [1.548, 3.651, 23.184], [3.302, -0.486, 22.896], [3.3, 4.762, 22.889], [2.519, 9.722, 17.938], [10.302, -0.48, 22.888], [8.356, 2.524, 15.178], [3.262, 6.417, 20.693], [6.802, 6.238, 24.281], [1.55, -0.164, 24.709], [2.908, 5.63, 15.024], [9.12, 7.531, 14.436], [1.547, 2.278, 24.658], [10.507, 2.864, 18.739], [0.453, 0.556, 19.947], [5.047, 2.28, 24.662], [7.104, 6.046, 16.999], [3.3, 2.236, 22.702], [2.824, 1.394, 19.121], [6.7, 0.803, 20.02], [8.549, 5.09, 24.715], [7.984, -0.324, 18.694], [1.402, 6.018, 21.147], [3.183, 6.644, 18.039], [4.734, 1.027, 20.683], [10.3, 7.493, 22.702], [6.801, 7.491, 22.698], [6.698, 7.607, 20.365], [10.302, 6.24, 24.286], [5.051, 5.089, 24.704], [5.33, 6.18, 20.702], [10.302, 2.244, 22.701], [6.073, 4.927, 18.485], [3.302, 6.235, 24.277], [3.301, 7.488, 22.693], [10.302, 0.986, 24.282], [6.803, -0.481, 22.89], [6.802, 0.984, 24.286], [3.391, 2.676, 20.553], [8.639, 0.779, 20.815], [8.552, -0.163, 24.708], [1.551, 8.902, 23.18], [3.301, 0.985, 24.286], [10.054, 6.701, 20.758], [5.117, 3.604, 21.156], [8.55, 7.532, 24.654], [3.912, -0.454, 19.521], [5.05, 7.53, 24.651], [8.553, 2.278, 24.656], [5.05, 3.647, 23.183], [6.802, 4.766, 22.892], [8.551, 3.654, 23.186], [4.789, 10.04, 13.684], [2.847, 8.234, 19.972], [1.492, 3.123, 21.119], [1.553, 7.53, 24.652], [5.052, 8.901, 23.18], [6.882, 2.548, 19.371], [1.353, 8.084, 18.342], [1.553, 5.089, 24.71], [10.479, 9.62, 17.932], [6.796, 2.24, 22.705], [8.567, 4.782, 17.609], [4.124, 3.606, 16.873], [8.676, 4.238, 14.694], [8.495, 8.59, 20.984], [10.782, 8.428, 20.108], [0.463, 6.45, 13.608], [0.122, 6.253, 18.832], [8.656, 3.62, 21.073], [1.473, 7.33, 16.313], [7.815, 7.711, 15.949], [7.583, 0.016, 15.027], [10.279, 4.577, 18.068], [3.35, 4.535, 19.577], [4.823, 4.293, 14.889], [9.552, 5.821, 15.446], [9.473, 9.853, 19.759], [3.351, 7.051, 16.21], [1.054, 5.516, 15.272], [7.016, 4.87, 15.22], [10.196, 9.189, 14.337], [5.049, 6.071, 16.414], [6.902, 9.502, 16.904], [7.778, 6.908, 13.162], [4.28, 4.915, 17.973]]}, "notes_on_the_results": {"known_limit": "Where our DFT code holds a lanthanide's 4f shell in the core, it uses pslibrary's PAW files with an added f projector. That projector was set by agreement with VASP, so a repeat in VASP isn't wholly independent. "}, "run_times": ["melt and quench of 2 cells with the learned potential PET-MAD, 64 runs (167 atoms): 2,048 to 5,146 s each on 4 vCPUs (AMD EPYC, Intel Xeon).", "r²SCAN relaxation in our DFT code, 127 runs (167 atoms): 100 to 1,174 s each on 16 vCPUs (AMD EPYC, Intel Xeon).", "HSE06 single point in our DFT code, 4 runs (167 atoms): 507 to 1,115 s each on 16 vCPUs (AMD EPYC, Intel Xeon)."]}